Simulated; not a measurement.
{"formula": "MoTe2", "space_group": "P2_1/m", "property": "a calculation that gave no result", "of": {"calculation": "a search for hops corrected by DFT", "settings": {"ion": "Te", "by": "vacancy", "directions": 1}}, "method": {"name": "a search for hops corrected by DFT, for the crystal as relaxed in r²SCAN+rVV10", "program": "UPET 0.3.1, and the DFT code"}, "structure": {"cell": {"a": 6.321, "b": 3.493, "c": 14.178, "beta": 92.65}, "sites": [["Mo", "2e", 0.1791, 0.25, 0.4929], ["Mo", "2e", 0.6807, 0.25, 0.0074], ["Te", "2e", 0.0838, 0.25, 0.1022], ["Te", "2e", 0.4078, 0.25, 0.8549], ["Te", "2e", 0.5614, 0.25, 0.3976], ["Te", "2e", 0.9356, 0.25, 0.645]], "relaxed_in": "r²SCAN+rVV10", "starting_structure": "a calculated one from the Materials Project"}, "ground_state": {"method": "r²SCAN+rVV10", "program": "dft", "energy_above_hull_meV_per_atom": 15, "magnetic_order": "none"}, "notes_on_the_results": {"notes": ["No barrier is given for Te by vacancies, since DFT didn't settle the saddle in 10 steps from the learned potential's structure. The search ran in the learned potential PET-MAD, in a supercell of 48 atoms that repeats every 9.4 Å, with the crystal's lattice held. The vacancy is neutral, since the crystal is a metal. As the potential relaxes it, without DFT, the vacancy is lowest at Te1. It is 0.01 eV higher at Te3, 0.75 eV higher at Te2 and 0.75 eV higher at Te4. In r²SCAN+rVV10, with the potential's correction for the cell's size, Te3 is the lowest, and Te1 is 0.02 eV higher. Energies are counted from the vacancy's lowest form, and the potential's values, with the same correction for the cell's size, are in brackets. Those values and all of the potential's other figures below come from structures that the potential relaxed and DFT didn't. The vacancy's hop calculated in r²SCAN+rVV10 is one from Te3 to Te3, of 3.49 Å along b, with its saddle at 0.83 eV (0.79). DFT's steps broke off before they had settled the saddle at 0.83 eV, so that energy is only the last step's, and is no result. The potential's own energies, on structures that it relaxed and DFT didn't, give 0.79 eV. Taken as they stand, DFT's give a path along b at 0.83 eV, which includes −0.07 eV for the cell's size, from structures that the potential relaxed and DFT didn't. That figure comes from a run that broke down, so it is no result. In the supercell the potential has 0.85 eV for the saddle that limits its own easiest path, and on the same structures, with no atom moved, a second potential, PET-OMat, has 0.88 eV.", "The remaining notes are on the crystal's structure and ground state.", "The crystal lies 15 meV per atom above another structure of this formula, a measured one (COD 9009147) in space group P6_3/mmc."]}, "run_times": {"this_calculation": ["The learned potential PET-MAD, relaxations and nudged elastic bands for a vacancy's hops, then single points of the smaller cell in PET-OMat (47 atoms, at least 13 paths, minima and saddles relaxed again with 287 atoms): 12 min on 16 vCPUs (AMD EPYC).", "The learned potential PET-MAD, finite-difference Hessian to precondition DFT's steps, 3 runs (47 atoms): 31 to 34 s each on 4 vCPUs (Intel Xeon), summing to 98 s.", "r²SCAN+rVV10 single point, 15 runs (47 atoms, 45 k-points): 62 s to 2.9 min each on 16 vCPUs (AMD EPYC), summing to 23 min.", "Together these used 9.5 vCPU-hours."]}}